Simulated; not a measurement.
{"formula": "BaAl2O4", "space_group": "P6_322", "property": "Seebeck coefficient against doping and temperature", "of": {"carriers": "electrons"}, "method": {"name": "Boltzmann equation at a constant relaxation time, on r²SCAN's bands with spin–orbit coupling", "program": "The DFT code and BoltzTraP2 26.3.1", "known_error": "In our only tests with gaps over 1 eV in r²SCAN, on three oxides and TiCoSb, whose gaps reach 2.2 eV, it fell short of all 14 measured coefficients, typically by a third. Our checks add no k-points between the lines that a note describes, so a value can occasionally be off by several times what they show, above all where many bands cross near an edge, as in a supercell."}, "notes": ["Each mass is that of one parabolic band with as many electrons and the same conductivity or Seebeck coefficient.", "The values without an axis are for grains of all orientations side by side.", "While one sign of carrier conducts, the coefficient depends on how the relaxation time changes with energy, and not on its length. The second set of values has scattering in proportion to the density of states, which in doped crystals missed measurements by more, nearly always falling short, and sometimes had the wrong sign.", "The highest power factor is sought among the dopings of 10¹⁷ to 10²¹ per cm³ that give the coefficient the carriers' own sign, and leave the Fermi level within 0.5 eV of the gap.", "Doping only moves the Fermi level in the static crystal's bands, which is crude at 10²¹ per cm³. Phonon drag and polarons are left out, and whether the crystal can be so doped or so heated isn't calculated.", "The remaining notes are on the crystal's structure and ground state.", "The gap in r²SCAN is typically 20 to 30% too narrow, by our tests."], "caution": "Some of these results are doubtful; see the notes after them.", "structure": {"cell": {"a": 5.203, "c": 8.894}, "sites": [["Ba", "2b", 0, 0, 0.25], ["Al", "4f", "1/3", "2/3", 0.0541], ["O", "2c", "1/3", "2/3", 0.25], ["O", "6g", 0.6463, 0, 0]], "relaxed_in": "r²SCAN", "starting_structure": "a calculated one from the Materials Project"}, "values": {"net_doping_per_cm3": [1e+18, 1e+19, 1e+20, 1e+21], "seebeck_coefficient_microvolt_per_K": {"300 K": [-395, -205, -64, null], "600 K": [-485, -290, -118, null], "900 K": [-539, -342, -159, null]}, "seebeck_coefficient_with_scattering_by_density_of_states_microvolt_per_K": {"300 K": [-350, -164, -40, null], "600 K": [-437, -243, -81, null], "900 K": [-488, -292, -115, null]}, "seebeck_coefficient_by_axis_microvolt_per_K": {"a": {"300 K": [-395, -205, -65, null], "600 K": [-485, -290, -118, null], "900 K": [-539, -342, -160, null]}, "c": {"300 K": [-394, -204, -64, null], "600 K": [-484, -289, -118, null], "900 K": [-538, -342, -159, null]}}, "conductivity_over_relaxation_time_1e18_per_ohm_m_s": {"300 K": [0.06, 0.59, 5.6, null], "600 K": [0.058, 0.57, 5.5, null], "900 K": [0.056, 0.56, 5.4, null]}, "conductivity_over_relaxation_time_by_axis_1e18_per_ohm_m_s": {"a": {"300 K": [0.062, 0.61, 5.8, null], "600 K": [0.06, 0.6, 5.7, null], "900 K": [0.058, 0.58, 5.6, null]}, "c": {"300 K": [0.055, 0.55, 5.2, null], "600 K": [0.053, 0.53, 5.1, null], "900 K": [0.051, 0.51, 4.9, null]}}, "fermi_level_above_the_conduction_band_bottom_eV": {"300 K": [-0.05, 0.02, 0.16, null], "600 K": [-0.16, -0.03, 0.15, null], "900 K": [-0.29, -0.11, 0.12, null]}, "conductivity_mass_in_electron_masses": {"300 K": [0.47, 0.48, 0.5, null], "600 K": [0.49, 0.49, 0.51, null], "900 K": [0.51, 0.51, 0.52, null]}, "seebeck_mass_in_electron_masses": {"300 K": [0.46, 0.46, 0.47, null], "600 K": [0.47, 0.47, 0.48, null], "900 K": [0.47, 0.47, 0.48, null]}, "highest_power_factor_over_relaxation_time_1e10_W_per_m_K2_s": {"300 K": 2.8, "600 K": 7.8, "900 K": 14}, "doping_at_that_power_factor_per_cm3": {"300 K": 3e+19, "600 K": 8e+19, "900 K": 1e+20}, "seebeck_coefficient_at_that_power_factor_microvolt_per_K": {"300 K": -133, "600 K": -135, "900 K": -138}, "gap_of_these_bands_eV": 4.54}, "ground_state": {"method": "r²SCAN", "program": "dft", "energy_above_hull_meV_per_atom": 0, "magnetic_order": "none"}, "notes_on_the_results": {"notes": ["The bands have a gap of 4.54 eV, against a gap of 4.54 eV without spin–orbit coupling.", "Within 0.3 eV of their bottom, the conduction bands have minima at Γ (one valley).", "The sums count the calculated bands' states within 1.2 eV of the band edges, with BoltzTraP2's limit on the Fermi function's argument (fd._FD_XMAX) set to 60. For the second set, our script finds the mean squared velocity at each energy in bins of 0.005 meV, on up to eight randomly shifted k-meshes.", "BoltzTraP2 interpolated the bands from 231 k-points that symmetry leaves distinct, and misses further points near the edges by about 1 meV. The crystal's lattice planes lie up to 8.9 Å apart, so each k-point near a band edge was put on a line of 20 across the zone, at right angles to those planes. As a check, the sums were repeated with lines of half as many, and with a Fourier series that is smoother from one line to the next, each time with other random shifts. That changes the given tables of Seebeck coefficients and conductivities by 1% or less, with a coefficient's size taken as at least 86 μV/K and at most 500.", "A null Seebeck coefficient at one doping is where the Fermi level would lie over 0.5 eV beyond the gap, which wasn't calculated."]}, "run_times": {"this_property": ["r²SCAN+SOC single point with band energies, 4 runs (14 atoms, 75 k-points): from 13 s (bands at 24 k-points) to 2.3 min (bands at 175 k-points) on 16 vCPUs, summing to 3.5 min.", "BoltzTraP2, band interpolation and Boltzmann transport, 3 runs (14 atoms, 24 bands): from 28 s to 35 s (both of those: 231 irreducible k-points) on 4 vCPUs (AMD EPYC), summing to 95 s.", "BoltzTraP2, band interpolation and search for valleys (14 atoms, 24 bands, 62 irreducible k-points): 3 s on 4 vCPUs (Intel Xeon).", "Together these used 63 vCPU-minutes."]}}